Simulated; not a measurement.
{"formula": "KWO(P2O7)", "space_group": "P2_1/c", "property": "band gap and magnetic moments under pressure", "method": {"name": "r²SCAN+U (U = 3 eV on W), from cells of slightly less and more volume with the shape and atoms relaxed, at 0 K", "program": "dft", "known_error": "In our tests of r²SCAN on nine mostly stiff crystals without moments, the gap's dE/d ln V was on average 1.0 eV from the measured one and its dE/dP 7 meV per GPa, though a soft crystal's error per GPa can be many times that, and those tests say nothing of a magnet's slopes."}, "notes": ["The slopes leave out spin–orbit coupling, which can change them.", "The remaining notes are on the crystal's structure and ground state.", "The gap in r²SCAN+U may be too narrow, but a U on Mo or W can also open a gap in a crystal that is really a metal.", "The magnetic orders were compared without spin–orbit coupling, which is strong on W, and can change which is lowest.", "r²SCAN+U can choose the wrong magnetic order, or give one to a crystal that really has none.", "A U can give moments to a compound with one d electron that really has none, as it does the metal SrVO₃, and VO₂, whose ions really pair."], "caution": "The crystal's structure or ground state is in some doubt; see the notes after the results.", "structure": {"cell": {"a": 5.063, "b": 11.814, "c": 12.566, "beta": 112.68}, "sites": [["K", "4e", 0.1765, 0.1299, 0.4491], ["W", "4e", 0.4068, 0.1179, 0.1676], ["P", "4e", 0.1126, 0.0655, 0.867], ["P", "4e", 0.1155, 0.6942, 0.849], ["O", "4e", 0.0435, 0.2107, 0.118], ["O", "4e", 0.0691, 0.1758, 0.7877], ["O", "4e", 0.1416, 0.5881, 0.9147], ["O", "4e", 0.1854, 0.5298, 0.6427], ["O", "4e", 0.2445, 0.5261, 0.3186], ["O", "4e", 0.2994, 0.1073, 0.985], ["O", "4e", 0.4074, 0.7374, 0.8549], ["O", "4e", 0.497, 0.1285, 0.3127]], "relaxed_in": "r²SCAN+U (U = 3 eV on W)", "starting_structure": "a measured one from the Crystallography Open Database"}, "values": {"gap_slope_with_pressure_meV_per_GPa": 61.5, "gap_slope_with_log_volume_eV": -2.31, "least_direct_gap_slope_with_log_volume_eV": -1.78, "log_moment_slope_with_log_volume": 0.03, "hydrostatic_bulk_modulus_GPa": 37.5}, "ground_state": {"method": "r²SCAN+U", "program": "dft", "energy_above_hull_meV_per_atom": 0, "band_gap_eV": 2.87, "band_gap_with_spin_orbit_eV": 2.79, "magnetic_order": "ferromagnetic", "kind_of_order_is_decided_in_this_method": false}, "notes_on_the_results": {"notes": ["With 2% less and more volume (steps of 0.02 in ln V), and the shape and atoms relaxed, in the same magnetic order, the pressure changes by +0.78 and −0.72 GPa, which is a bulk modulus of 37.5 GPa. Each 1% of volume changes a by 0.30%, b by 0.18% and c by 0.38%, and the angles too.", "The r²SCAN+U gap changes by +46 meV when squeezed and by −46 meV when stretched, so dE/d ln V is −2.31 eV and dE/dP is 61.5 meV per GPa.", "The least direct gap changes by +35 meV when squeezed and by −36 meV when stretched, so its dE/d ln V is −1.78 eV and its dE/dP is 47.5 meV per GPa.", "The integral of the spin density's size, which is 0.10 μB per atom, changes by −0.05% when squeezed and by +0.06% when stretched, so d ln m/d ln V is 0.03. The net moment doesn't change.", "The remaining notes are on the crystal's structure and ground state.", "The magnetic order is undecided, since the lowest states are too close to rank with confidence.", "The gap depends on the order: in r²SCAN+U and on the same k-points, another state, with opposed spins and no net moment, has a gap that is 0.05 eV wider."]}, "run_times": {"this_property": ["r²SCAN+U relaxation in a fixed cell, 9 runs (48 atoms, 72 k-points, spin-polarised): from 1.9 min (5 steps) to 5.0 min (6 steps) on 16 vCPUs, summing to 29 min.", "r²SCAN+U single point with band energies, 3 runs (48 atoms, 72 k-points, spin-polarised): from 61 s (bands at 19 k-points) to 95 s (bands at 36 k-points) on 16 vCPUs (AMD EPYC), summing to 3.7 min.", "Together these used 8.8 vCPU-hours."]}}